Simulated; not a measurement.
{"formula": "YNiAl5", "space_group": "P4/mmm", "property": "relaxed structure and formation energy", "method": {"name": "r²SCAN", "program": "dft", "known_error": "On alloys and other crystals with few anions or none in our tests, it missed measured formation enthalpies by 0.05 eV per atom and volumes by 1.5% on average. Its competing phases and elements may have used one too. Put on one zero, their energies agreed within 0.13 meV per atom in nine of ten, but about one magnetic run in fifty ended in another state."}, "notes": ["A learned potential took the relaxation's first steps, and DFT finished it. No distortion of lower symmetry was looked for, except any that an order of spins or orbitals brings, so the crystal may be unstable against one.", "The hull is built from a list of measured and predicted phases of these elements, in the same method. Most of those were relaxed by a learned potential and then loosely by DFT, which in a few left the potential's cell as it was.", "In our tests the cohesive energies of 22 transition metals missed by 0.4 eV per atom on average, and a compound carries its elements' errors in proportion.", "The states at the Fermi level are averaged over about 0.1 eV.", "A label such as Al1 counts that element's sites, in the structure's order.", "The formation energy is relative to hcp Y (ferromagnetic in r²SCAN, unlike the real metal; the moments lower that metal by about 40 meV per Y atom), ferromagnetic fcc Ni and fcc Al.", "Our list of phases has no other structure of this formula, so none was compared."], "values": {"formation_energy_eV_per_atom": -0.478, "energy_above_hull_meV_per_atom": 42, "cohesive_energy_eV_per_atom": 4.3, "band_gap_eV": 0.0, "states_at_fermi_level_per_eV_per_atom": 0.29, "unenhanced_sommerfeld_coefficient_mJ_per_K2_per_mol_of_atoms": 0.68, "density_g_per_cm3": 3.91, "volume_Å3_per_atom": 17.16, "magnetic_order": "none", "dimensions_of_bonding": 3, "is_polar": false, "nearest_neighbours_Å": {"Ni–Al": 2.47, "Al–Al": 2.61, "Y–Al": 2.97}, "neighbours": {"Y": "12 Al at 2.97 Å", "Ni": "8 Al at 2.47 Å [cube]", "Al1": "8 Al at 2.97 Å and 4 Y at 2.97 Å [cuboctahedron]", "Al2": "2 Ni at 2.47 Å, 7 Al (1 at 2.61 and 6 at 2.97 Å) and 2 Y at 2.97 Å"}, "shortest_distances_of_other_pairs_Å": {"Y–Ni": 3.4}, "lowest_mixture_of_other_formulas": [{"formula": "YNi3Al9", "space_group": "R32", "share_of_atoms": 0.619, "formation_energy_eV_per_atom": -0.553, "structure_is_by_analogy": true}, {"formula": "YAl3", "space_group": "P6_3/mmc", "share_of_atoms": 0.381, "formation_energy_eV_per_atom": -0.468, "structure_is_from": "the Materials Project"}], "energy_above_that_mixture_meV_per_atom": 42}, "structure": {"cell": {"a": 4.2, "c": 6.808}, "sites": [["Y", "1a", 0, 0, 0], ["Ni", "1b", 0, 0, 0.5], ["Al", "1c", 0.5, 0.5, 0], ["Al", "4i", 0, 0.5, 0.3083]], "relaxed_in": "r²SCAN", "before_relaxation": {"source": "a calculated one from the Open Quantum Materials Database", "space_group": "P4/mmm", "cell": {"a": 4.219, "c": 6.824}, "sites": [["Y", "1a", 0, 0, 0], ["Ni", "1b", 0, 0, 0.5], ["Al", "1c", 0.5, 0.5, 0], ["Al", "4i", 0, 0.5, 0.3074]]}}, "notes_on_the_results": {"notes": ["The relaxed crystal is itself among the listed phases, one from OQMD.", "No lower state came from starting with parallel or opposed spins."]}, "run_times": {"relaxation_and_ground_state": ["The learned potential PET-OMat, first guess at the structure, which DFT may not use (7 atoms): 9 s on 4 vCPUs (Intel Xeon).", "r²SCAN single point, 10 runs: from 3 s (7 atoms, 288 k-points, light settings) to 16 s (14 atoms, 144 k-points, spin-polarised, light settings) on 4 vCPUs (Intel Xeon), summing to 84 s.", "r²SCAN relaxation (7 atoms, 300 k-points, 5 steps): 10 s on 4 vCPUs (Intel Xeon 6975P-C).", "r²SCAN single point with band energies (7 atoms, 384 k-points, bands at 186 k-points): 7 s on 4 vCPUs (AMD EPYC 9R14).", "Together these used 7.3 vCPU-minutes."]}}